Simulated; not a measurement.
{"formula": "LaRhF6", "space_group": "Fm-3m", "property": "effective masses", "method": {"name": "r²SCAN without spin–orbit coupling or phonons, as the bare bands' conductivity masses, averaged over each edge's carriers at 300 K", "program": "The DFT code and BoltzTraP2 26.3.1"}, "notes": ["The distance to the next band is the least at one k-point, among the states within 0.1 eV of the edge.", "The remaining notes are on the crystal's structure and ground state.", "In our tests on compounds of Rh, Ir, Pd, Pt or Au with oxygen or a halogen, the gap in r²SCAN was typically 30 to 50% narrower than HSE06's, which may itself be too wide."], "caution": "Some of these results are doubtful; see the notes after them.", "values": {"electron_mass_mₑ": 1.6, "electron_density_of_states_mass_mₑ": 7.7, "effective_density_of_conduction_states_at_300_K_per_cm3": 5.3e+20, "conduction_bottom_at": "Γ", "distance_to_the_next_conduction_band_eV": 0.0, "hole_mass_mₑ": 8.6, "hole_density_of_states_mass_mₑ": 29, "effective_density_of_valence_states_at_300_K_per_cm3": 3.9e+21, "valence_top_at": "X", "distance_to_the_next_valence_band_eV": 0.0}, "structure": {"cell": {"a": 8.586}, "sites": [["La", "4a", 0, 0, 0], ["Rh", "4b", 0.5, 0.5, 0.5], ["F", "24e", 0.2702, 0, 0]], "relaxed_in": "r²SCAN", "starting_structure": "a calculated one from the Alexandria database"}, "ground_state": {"method": "r²SCAN", "program": "dft", "energy_above_hull_meV_per_atom": 105, "magnetic_order": "none"}, "notes_on_the_results": {"notes": ["Two bands meet at the conduction bottom, to within 5 meV.", "Two bands meet at the valence top, to within 5 meV.", "The gap of these bands, 2.50 eV, is well under HSE06's with spin–orbit coupling, 4.28, but HSE06 can overstate the gaps of such compounds, so either may be the nearer."], "on_the_method": {"known_error": "We have no test on bands as narrow as its holes', whose masses depend strongly on the functional, and whose real carriers often hop as small polarons."}}, "run_times": {"this_property": ["r²SCAN single point with band energies, 4 runs (8 atoms, 4×4×4 k-mesh): from 5 s (bands at 1 k-point) to 11 s (bands at 120 k-points) on 4 vCPUs (AMD EPYC), summing to 32 s.", "r²SCAN single point with band energies, 3 runs (8 atoms, 4×4×4 k-mesh): from 6 s (bands at 249 k-points) to 10 s (bands at 320 k-points) on 16 vCPUs (AMD EPYC), summing to 24 s.", "BoltzTraP2, band interpolation and Boltzmann transport (8 atoms, 5 bands, 374 irreducible k-points): 18 s on 4 vCPUs (AMD EPYC).", "Together these used 9.7 vCPU-minutes."]}}